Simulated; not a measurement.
{"formula": "C24H22I6S6", "space_group": "P-1", "property": "Bader charges", "method": {"name": "r²SCAN+rVV10, with Bader's analysis of the density", "program": "our DFT code", "known_error": "In our tests on over 100 crystals, our DFT code's and VASP's mean charges of an element differed by 0.01 e in the median, and by about 0.3 e at most, in perchlorates, where our DFT code's match a calculation with all the electrons."}, "notes": ["Sites are numbered by element in the order of the structure's list, and are given only where an element's atoms differ by 0.05 e or more.", "A Bader charge is not an oxidation state: in a salt it's usually smaller, and in an alloy it also counts how the atoms share the space.", "Our own script averages the atoms' charges, and gives any maximum of the density on a bond between two like atoms of a non-metal or metalloid to those atoms.", "The values leave out spin–orbit coupling.", "The remaining notes are on the crystal's structure and ground state.", "With spin–orbit coupling a gap in r²SCAN+rVV10 is usually too narrow, so it needn't be nearer the real one than the gap without."], "caution": "The crystal's structure or ground state is in some doubt; see the notes after the results.", "structure": {"cell": {"a": 7.555, "b": 10.783, "c": 11.995, "alpha": 103.02, "beta": 103.76, "gamma": 106.18}, "sites": [["C", "2i", 0.02, 0.1151, 0.194], ["C", "2i", 0.0306, 0.8983, 0.7041], ["C", "2i", 0.0442, 0.0645, 0.4982], ["C", "2i", 0.0993, 0.0852, 0.3909], ["C", "2i", 0.0944, 0.1867, 0.5942], ["C", "2i", 0.1422, 0.3381, 1.0023], ["C", "2i", 0.1778, 0.378, 0.7894], ["C", "2i", 0.2005, 0.113, 0.1873], ["C", "2i", 0.2403, 0.4415, 0.7107], ["C", "2i", 0.283, 0.0876, 0.3855], ["C", "2i", 0.3326, 0.1011, 0.2836], ["C", "2i", 0.3365, 0.5905, 0.7398], ["H", "2i", -0.0121, 0.2761, 0.9619], ["H", "2i", 0.0831, 0.8745, 0.8803], ["H", "2i", 0.1728, 0.9, 0.6995], ["H", "2i", 0.1717, 0.3915, 0.0973], ["H", "2i", 0.2336, 0.2763, 0.994], ["H", "2i", 0.2394, 0.1203, 0.107], ["H", "2i", 0.2302, 0.6411, 0.7452], ["H", "2i", 0.3849, 0.0778, 0.4608], ["H", "2i", 0.4493, 0.6311, 0.8282], ["H", "2i", 0.4017, 0.6148, 0.672], ["H", "2i", 0.4735, 0.1007, 0.2782], ["S", "2i", 0.0689, 0.2039, 0.7343], ["S", "2i", 0.2013, 0.3362, 0.572], ["S", "2i", 0.2061, 0.4701, 0.9342], ["I", "2i", 0.2664, 0.5574, 0.3864], ["I", "2i", 0.374, 0.7215, 0.2299], ["I", "2i", 0.4687, 0.8663, 0.0618]], "relaxed_in": "r²SCAN+rVV10", "starting_structure": "a measured one from the Crystallography Open Database"}, "values": {"mean_charges_e": {"C": -0.11, "H": 0.07, "S": 0.42, "I": -0.23}, "charges_of_unlike_sites_e": {"C1": -0.03, "C2": -0.03, "C3": 0.06, "C4": -0.06, "C5": -0.43, "C6": -0.17, "C7": -0.38, "C8": -0.04, "C9": -0.17, "C10": -0.03, "C11": -0.02, "C12": -0.01, "S1": 0.48, "S2": 0.52, "S3": 0.27, "I1": -0.37, "I2": -0.02, "I3": -0.31}, "mean_basin_volumes_Å3": {"C": 10.9, "H": 7.1, "S": 22.8, "I": 47.5}}, "ground_state": {"method": "r²SCAN+rVV10", "program": "our DFT code", "energy_above_hull_meV_per_atom": 130, "magnetic_order": "none"}, "notes_on_the_results": {"notes": ["The basins leave out 3% of the cell, where the density is under 0.001 electrons per bohr³.", "The remaining notes are on the crystal's structure and ground state.", "In our tests on crystals of molecules, so narrow a gap in r²SCAN+rVV10 was typically 25 to 40% narrower than HSE06's, which may itself be too narrow."]}, "run_times": {"this_property": ["Our DFT code, r²SCAN+rVV10 single point with Bader charges (58 atoms, 60 k-points): 58 s on 16 vCPUs (Intel Xeon)."]}}